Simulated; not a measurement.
{"formula": "Pb2(CO3)Br2", "space_group": "P4/mbm", "property": "infrared spectrum", "method": {"name": "r²SCAN, from the harmonic vibrations at Γ and the Born charges", "program": "dft", "known_error": "In our tests of r²SCAN on 200 measured infrared and Raman lines of 41 crystals, half of the frequencies were within 1.6% and nine in ten within 7%, soft ones worst, but no intensity was compared with a measurement."}, "notes": ["By symmetry, the optical modes are 8A1g + 5B1g + 7B2g + 11Eg, seen in Raman spectra alone; 7A2u + 13Eu, seen in infrared spectra alone; and 3A1u + 6A2g + 7B1u + 2B2u, seen in neither.", "Only a few kinds of bond are examined in naming a mode's motion, so it may also stretch others.", "The lines are at their harmonic, transverse frequencies. Stability away from Γ wasn't calculated. Intensities are areas, averaged over directions and for a mole of the formula as it's written. A relative one has the largest as 100, and is null where symmetry forbids the line. Brackets give the direction of the field that is absorbed. Only the main shares of the kinetic energy are given.", "The values leave out spin–orbit coupling.", "The remaining notes are on the crystal's structure and ground state.", "The gap in r²SCAN is typically 20 to 30% too narrow, by our tests.", "With spin–orbit coupling a gap in r²SCAN is usually too narrow, so it needn't be nearer the real one than the gap without."], "caution": "Some of these results are doubtful; see the notes after them.", "values": {"infrared_active_lines": 20, "strongest_line_cm-1": 1500, "its_intensity_km_per_mol": 2871, "total_intensity_km_per_mol": 5983, "highest_polar_longitudinal_frequency_cm-1": 1564, "lines": [{"frequency_cm-1": 15, "symmetry": "Eg", "relative_intensity": null, "raman_active": true, "kinetic_energy": "Pb 98%"}, {"frequency_cm-1": 31, "symmetry": "Eg", "relative_intensity": null, "raman_active": true, "kinetic_energy": "Pb 95%"}, {"frequency_cm-1": 33, "symmetry": "Eu (⊥ c)", "relative_intensity": 23, "raman_active": false, "kinetic_energy": "Pb 43%, Br 38%, O 15%"}, {"frequency_cm-1": 35, "symmetry": "B1g", "relative_intensity": null, "raman_active": true, "kinetic_energy": "Pb 98%"}, {"frequency_cm-1": 37, "symmetry": "A2g", "relative_intensity": null, "raman_active": false, "kinetic_energy": "Br 96%"}, {"frequency_cm-1": 38, "symmetry": "B2u", "relative_intensity": null, "raman_active": false, "kinetic_energy": "Pb 100%"}, {"frequency_cm-1": 38, "symmetry": "Eg", "relative_intensity": null, "raman_active": true, "kinetic_energy": "Pb 97%"}, {"frequency_cm-1": 44, "symmetry": "B1u", "relative_intensity": null, "raman_active": false, "kinetic_energy": "Pb 97%"}, {"frequency_cm-1": 48, "symmetry": "A1u", "relative_intensity": null, "raman_active": false, "kinetic_energy": "Br 99%"}, {"frequency_cm-1": 49, "symmetry": "A2u (∥ c)", "relative_intensity": 2, "raman_active": false, "kinetic_energy": "Br 70%, Pb 30%"}, {"frequency_cm-1": 57, "symmetry": "A2u (∥ c)", "relative_intensity": 0, "raman_active": false, "kinetic_energy": "Pb 88%"}, {"frequency_cm-1": 57, "symmetry": "Eu (⊥ c)", "relative_intensity": 0, "raman_active": false, "kinetic_energy": "Pb 63%, Br 35%"}, {"frequency_cm-1": 58, "symmetry": "B1g", "relative_intensity": null, "raman_active": true, "kinetic_energy": "Br 99%"}, {"frequency_cm-1": 58, "symmetry": "A1g", "relative_intensity": null, "raman_active": true, "kinetic_energy": "Br 97%"}, {"frequency_cm-1": 60, "symmetry": "A1g", "relative_intensity": null, "raman_active": true, "kinetic_energy": "Pb 97%"}, {"frequency_cm-1": 65, "symmetry": "Eu (⊥ c)", "relative_intensity": 0, "raman_active": false, "kinetic_energy": "Br 71%, Pb 27%"}, {"frequency_cm-1": 66, "symmetry": "A2g", "relative_intensity": null, "raman_active": false, "kinetic_energy": "Br 67%, Pb 23%"}, {"frequency_cm-1": 66, "symmetry": "B1u", "relative_intensity": null, "raman_active": false, "kinetic_energy": "Pb 98%"}, {"frequency_cm-1": 71, "symmetry": "B2g", "relative_intensity": null, "raman_active": true, "kinetic_energy": "Pb 99%"}, {"frequency_cm-1": 74, "symmetry": "Eg", "relative_intensity": null, "raman_active": true, "kinetic_energy": "Br 83%"}, {"frequency_cm-1": 77, "symmetry": "A1u", "relative_intensity": null, "raman_active": false, "kinetic_energy": "Pb 98%"}, {"frequency_cm-1": 77, "symmetry": "Eu (⊥ c)", "relative_intensity": 0, "raman_active": false, "kinetic_energy": "Br 72%, Pb 17%"}, {"frequency_cm-1": 78, "symmetry": "A2u (∥ c)", "relative_intensity": 8, "raman_active": false, "kinetic_energy": "Br 83%"}, {"frequency_cm-1": 80, "symmetry": "Eg", "relative_intensity": null, "raman_active": true, "kinetic_energy": "Br 96%"}, {"frequency_cm-1": 81, "symmetry": "A2g", "relative_intensity": null, "raman_active": false, "kinetic_energy": "Pb 67%, Br 30%"}, {"frequency_cm-1": 86, "symmetry": "B1u", "relative_intensity": null, "raman_active": false, "kinetic_energy": "Br 98%"}, {"frequency_cm-1": 87, "symmetry": "Eu (⊥ c)", "relative_intensity": 0, "raman_active": false, "kinetic_energy": "Pb 49%, Br 39%"}, {"frequency_cm-1": 99, "symmetry": "Eu (⊥ c)", "relative_intensity": 0, "raman_active": false, "kinetic_energy": "Br 78%"}, {"frequency_cm-1": 100, "symmetry": "Eg", "relative_intensity": null, "raman_active": true, "kinetic_energy": "Br 88%"}, {"frequency_cm-1": 100, "symmetry": "B2g", "relative_intensity": null, "raman_active": true, "kinetic_energy": "Pb 68%, Br 31%"}, {"frequency_cm-1": 107, "symmetry": "A1g", "relative_intensity": null, "raman_active": true, "kinetic_energy": "Br 94%"}, {"frequency_cm-1": 110, "symmetry": "B2g", "relative_intensity": null, "raman_active": true, "kinetic_energy": "Br 64%, Pb 27%"}, {"frequency_cm-1": 117, "symmetry": "A1g", "relative_intensity": null, "raman_active": true, "kinetic_energy": "Pb 78%, O 15%"}, {"frequency_cm-1": 125, "symmetry": "B1g", "relative_intensity": null, "raman_active": true, "kinetic_energy": "O 79%, C 20%", "motion": "shifts CO₃ groups"}, {"frequency_cm-1": 129, "symmetry": "Eg", "relative_intensity": null, "raman_active": true, "kinetic_energy": "O 72%, Br 23%", "motion": "stretches Pb–O"}, {"frequency_cm-1": 130, "symmetry": "Eu (⊥ c)", "relative_intensity": 5, "raman_active": false, "kinetic_energy": "O 50%, Pb 21%, Br 17%", "motion": "shifts CO₃ groups"}, {"frequency_cm-1": 131, "symmetry": "A2g", "relative_intensity": null, "raman_active": false, "kinetic_energy": "O 90%", "motion": "turns CO₃ groups"}, {"frequency_cm-1": 143, "symmetry": "Eu (⊥ c)", "relative_intensity": 0, "raman_active": false, "kinetic_energy": "O 79%"}, {"frequency_cm-1": 158, "symmetry": "A2g", "relative_intensity": null, "raman_active": false, "kinetic_energy": "O 74%, C 19%", "motion": "shifts CO₃ groups"}, {"frequency_cm-1": 159, "symmetry": "B1u", "relative_intensity": null, "raman_active": false, "kinetic_energy": "O 90%", "motion": "shifts CO₃ groups"}, {"frequency_cm-1": 166, "symmetry": "A1g", "relative_intensity": null, "raman_active": true, "kinetic_energy": "O 64%, Pb 18%", "motion": "shifts CO₃ groups"}, {"frequency_cm-1": 170, "symmetry": "B1g", "relative_intensity": null, "raman_active": true, "kinetic_energy": "O 98%", "motion": "turns CO₃ groups"}, {"frequency_cm-1": 181, "symmetry": "A2u (∥ c)", "relative_intensity": 2, "raman_active": false, "kinetic_energy": "O 86%", "motion": "turns CO₃ groups"}, {"frequency_cm-1": 191, "symmetry": "Eu (⊥ c)", "relative_intensity": 0, "raman_active": false, "kinetic_energy": "O 73%, Br 16%", "motion": "stretches Pb–O"}, {"frequency_cm-1": 206, "symmetry": "B2g", "relative_intensity": null, "raman_active": true, "kinetic_energy": "O 72%, C 18%", "motion": "shifts CO₃ groups"}, {"frequency_cm-1": 229, "symmetry": "B2u", "relative_intensity": null, "raman_active": false, "kinetic_energy": "O 100%", "motion": "turns CO₃ groups"}, {"frequency_cm-1": 232, "symmetry": "A1u", "relative_intensity": null, "raman_active": false, "kinetic_energy": "O 98%", "motion": "turns CO₃ groups"}, {"frequency_cm-1": 237, "symmetry": "Eg", "relative_intensity": null, "raman_active": true, "kinetic_energy": "O 94%", "motion": "turns CO₃ groups"}, {"frequency_cm-1": 272, "symmetry": "Eg", "relative_intensity": null, "raman_active": true, "kinetic_energy": "O 82%", "motion": "shifts CO₃ groups"}, {"frequency_cm-1": 286, "symmetry": "B1u", "relative_intensity": null, "raman_active": false, "kinetic_energy": "O 86%", "motion": "stretches Pb–O"}, {"frequency_cm-1": 286, "symmetry": "A2u (∥ c)", "relative_intensity": 13, "raman_active": false, "kinetic_energy": "O 80%", "motion": "stretches Pb–O"}, {"frequency_cm-1": 646, "symmetry": "Eu (⊥ c)", "relative_intensity": 0, "raman_active": false, "kinetic_energy": "O 92%", "motion": "bends CO₃ groups"}, {"frequency_cm-1": 650, "symmetry": "B2g", "relative_intensity": null, "raman_active": true, "kinetic_energy": "O 94%", "motion": "bends CO₃ groups"}, {"frequency_cm-1": 663, "symmetry": "A1g", "relative_intensity": null, "raman_active": true, "kinetic_energy": "O 92%", "motion": "bends CO₃ groups"}, {"frequency_cm-1": 751, "symmetry": "Eg", "relative_intensity": null, "raman_active": true, "kinetic_energy": "O 94%", "motion": "bends CO₃ groups"}, {"frequency_cm-1": 752, "symmetry": "A2u (∥ c)", "relative_intensity": 5, "raman_active": false, "kinetic_energy": "O 94%", "motion": "bends CO₃ groups"}, {"frequency_cm-1": 754, "symmetry": "B1u", "relative_intensity": null, "raman_active": false, "kinetic_energy": "O 94%", "motion": "bends CO₃ groups"}, {"frequency_cm-1": 831, "symmetry": "B1g", "relative_intensity": null, "raman_active": true, "kinetic_energy": "C 78%, O 22%", "motion": "bends CO₃ groups"}, {"frequency_cm-1": 832, "symmetry": "Eu (⊥ c)", "relative_intensity": 2, "raman_active": false, "kinetic_energy": "C 78%, O 22%", "motion": "bends CO₃ groups"}, {"frequency_cm-1": 833, "symmetry": "A2g", "relative_intensity": null, "raman_active": false, "kinetic_energy": "C 78%, O 22%", "motion": "bends CO₃ groups"}, {"frequency_cm-1": 1074, "symmetry": "A1g", "relative_intensity": null, "raman_active": true, "kinetic_energy": "O 99%", "motion": "stretches C–O symmetrically"}, {"frequency_cm-1": 1074, "symmetry": "Eu (⊥ c)", "relative_intensity": 0, "raman_active": false, "kinetic_energy": "O 99%", "motion": "stretches C–O symmetrically"}, {"frequency_cm-1": 1077, "symmetry": "B2g", "relative_intensity": null, "raman_active": true, "kinetic_energy": "O 100%", "motion": "stretches C–O symmetrically"}, {"frequency_cm-1": 1340, "symmetry": "A1g", "relative_intensity": null, "raman_active": true, "kinetic_energy": "C 72%, O 28%", "motion": "stretches C–O antisymmetrically"}, {"frequency_cm-1": 1353, "symmetry": "Eu (⊥ c)", "relative_intensity": 45, "raman_active": false, "kinetic_energy": "C 72%, O 27%", "motion": "stretches C–O antisymmetrically"}, {"frequency_cm-1": 1393, "symmetry": "B2g", "relative_intensity": null, "raman_active": true, "kinetic_energy": "C 73%, O 27%", "motion": "stretches C–O antisymmetrically"}, {"frequency_cm-1": 1440, "symmetry": "Eg", "relative_intensity": null, "raman_active": true, "kinetic_energy": "C 75%, O 25%", "motion": "stretches C–O antisymmetrically"}, {"frequency_cm-1": 1458, "symmetry": "B1u", "relative_intensity": null, "raman_active": false, "kinetic_energy": "C 75%, O 25%", "motion": "stretches C–O antisymmetrically"}, {"frequency_cm-1": 1500, "symmetry": "A2u (∥ c)", "relative_intensity": 100, "raman_active": false, "kinetic_energy": "C 74%, O 26%", "motion": "stretches C–O antisymmetrically"}]}, "structure": {"cell": {"a": 8.369, "c": 9.151}, "sites": [["Pb", "8k", 0.162, 0.662, 0.2498], ["C", "4g", 0.3243, 0.8243, 0], ["O", "4g", 0.2139, 0.7139, 0], ["O", "8k", 0.3735, 0.8735, 0.1243], ["Br", "4e", 0, 0, 0.2314], ["Br", "4h", 0.3485, 0.8485, 0.5]], "relaxed_in": "r²SCAN", "starting_structure": "a measured one from the Crystallography Open Database"}, "ground_state": {"method": "r²SCAN", "program": "dft", "energy_above_hull_meV_per_atom": 0, "magnetic_order": "none"}, "notes_on_the_results": {"notes": ["The Born charges, as means over directions and each element's atoms, are 3.79 for Pb, 2.38 for C, −2.11 for O and −1.82 for Br. A line's dipole needn't follow from the mean Born charges, since their principal values run from −0.08 to 4.36 for C, from −3.62 to −0.43 for O and from −2.50 to −0.49 for Br.", "The polar mode at 33 cm⁻¹ is so soft that a small error in the forces would move it far.", "The lowest vibration at Γ, at 15 cm⁻¹, is too near zero to tell whether the crystal would distort."]}, "run_times": {"this_property": ["r²SCAN DFPT Γ-point phonons, permittivity and Born charges with their ground state (32 atoms, 3×3×3 k-mesh, further k-points of its own for the field's response): 2.3 min on 16 vCPUs (AMD EPYC)."]}}